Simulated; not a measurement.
{"material": "amorphous Si₇₀P₂₁Ca₉ oxide", "family": "silicate glasses and oxynitrides", "design": {"base": "Si", "second": "Ca", "second_percent": 9, "third": "P", "third_percent": 21, "fourth": null, "fourth_percent": 0, "nitrogen": 0}, "nominal_atomic_percent": {"Ca": 2.99, "O": 66.83, "P": 6.97, "Si": 23.22}, "method": "One cell of this glass, which learned potentials quenched from the melt and DFT then relaxed. One cell's values scatter about the glass's. Springs kept the hot anions from pairing. So fast a quench leaves more disorder than a real glass has, and the composition may really crystallise or unmix. VASP then calculated the cells in r²SCAN+rVV10 at one k-point, without spin. A cell counts as relaxed if no force is over 0.15 eV/Å. A learned potential proposes how the ions follow a strain or a field, and directions in which it slides are pinned. That can leave one cell's modulus a fifth too high. The moduli are Voigt's averages, an upper bound. Neighbours are counted within 1.32 times the cation's usual distance to its three nearest anions, and their means are over the cations. The mean bond length averages each kind of bond's median. The formation energy is from the elements' crystals and molecules, whose runs had their own cutoff and k-meshes, with no correction. The electrons' responses are plain r²SCAN's. The spectrum is of independent electrons on a finer mesh, with the empty bands raised by HSE06's shift. Tauc's line is fitted where α is 30,000 to 200,000 per cm, and no gap is given where it ends well below the cells' lowest transitions. The index is at 633 nm, from ε∞ in a finite field, with that spectrum's dispersion.", "check_against_measurements": {"summary": "Against measurements on dense films and bulk glasses of oxides and oxynitrides, this method's mean error, and its root-mean-square error in a change, were: density 1% low and 5% (45 cases); Young's modulus 18% low and 21% (29 cases); index 1% high and 3% (34 cases); dielectric constant κ 3% low and 37% (76 cases); Tauc gap 13% low and 23% (31 cases, and 1 with no value). Over amorphous materials of all sorts, they were 1% high and 2% for 50 bond lengths, and 1% high and 13% for 53 coordination numbers. No formation energy or thermal conductivity was compared.", "properties": {"density": {"bar": "met", "least_change_taken_as_resolved": "12%"}, "Young's modulus": {"bar": "missed, with an error in a change of 21% (23% among films), against a bar of 11% and 64% for predicting no change", "least_change_taken_as_resolved": "26%"}, "refractive index": {"bar": "missed, with an error in a change of 4.1% among films, against a bar of 3.5% and 19% for predicting no change", "least_change_taken_as_resolved": "7%"}, "dielectric constant κ": {"bar": "missed, with an error in a change of 37% (45% among films), against a bar of 15% and 90% for predicting no change", "least_change_taken_as_resolved": "57%"}, "Tauc gap": {"bar": "missed, with an error in a change of 23%, against a bar of 9% and 39% for predicting no change", "least_change_taken_as_resolved": "26%"}, "mean bond length": {"bar": "missed, with an error in a change of 2.7% among films, against a bar of 2% and 22% for predicting no change", "least_change_taken_as_resolved": "4%"}, "mean coordination number": {"bar": "missed, with an error in a change of 13% (15% among films), against a bar of 10% and 69% for predicting no change", "least_change_taken_as_resolved": "17%"}}}, "atoms_in_the_cell": {"Ca": 3, "O": 69, "P": 8, "Si": 23}, "density_g_per_cm3": 2.424, "youngs_modulus_gpa": 63.465, "mean_coordination": 4.147, "mean_bond_length_angstrom": 1.681, "formation_energy_ev_per_atom": -2.846, "static_dielectric_constant": 4.698, "refractive_index": 1.508, "tauc_gap_ev": 7.4, "bulk_modulus_gpa": 40.147, "shear_modulus_gpa": 25.662, "electronic_dielectric_constant": 2.249, "hse06_gap_between_levels_at_gamma_ev": 5.649, "failures": [], "structure_from_the_learned_potential": {"cubic_cell_side_angstrom": 11.313, "positions_angstrom": {"Ca": [[0.554, 3.766, 1.663], [7.33, 3.697, 0.737], [1.281, 7.451, 5.684]], "O": [[10.254, 2.226, 2.54], [6.16, 11.261, 2.754], [9.898, 3.379, 7.432], [5.256, 9.63, 4.686], [2.099, 11.072, 7.771], [0.361, 7.841, 10.468], [4.142, 5.565, 0.633], [5.286, 2.395, 5.822], [8.064, 7.299, 7.069], [5.856, 6.266, 3.311], [5.54, 7.827, 6.658], [8.162, 6.845, 2.074], [2.567, 6.902, 10.306], [7.825, 7.399, 4.571], [10.607, 1.784, 9.169], [2.823, 3.101, 4.973], [9.758, 11.183, 10.945], [7.453, 0.967, 6.332], [3.735, 9.431, 9.001], [0.909, 8.262, 3.605], [8.491, 10.839, 1.941], [9.644, 8.034, 9.059], [0.426, 9.814, 6.27], [3.675, 3.723, 7.375], [6.529, 8.698, 2.625], [5.3, 0.002, 9.993], [3.556, 5.198, 2.976], [3.268, 10.474, 0.131], [10.583, 10.24, 3.932], [4.058, 9.587, 2.376], [1.991, 5.382, 5.573], [3.889, 7.309, 4.682], [6.668, 8.135, 9.055], [8.292, 4.722, 10.096], [6.15, 2.036, 8.31], [5.308, 3.735, 1.783], [10.137, 7.977, 5.509], [7.495, 3.619, 6.543], [7.993, 1.456, 3.431], [7.19, 1.47, 1.007], [4.817, 4.887, 5.297], [8.617, 0.109, 8.57], [9.206, 10.404, 6.114], [2.102, 8.317, 0.931], [1.062, 6.024, 0.846], [3.331, 9.188, 6.406], [0.053, 1.076, 6.872], [8.486, 8.903, 0.268], [8.327, 3.871, 2.733], [4.975, 6.48, 9.707], [1.333, 2.983, 8.587], [10.656, 5.7, 9.382], [6.885, 6.91, 11.209], [10.375, 4.052, 11.305], [2.793, 3.509, 1.301], [5.209, 8.73, 10.958], [0.668, 3.364, 6.257], [0.764, 4.034, 3.831], [4.603, 0.066, 7.501], [3.225, 4.402, 9.753], [0.592, 7.319, 7.962], [7.015, 9.849, 7.236], [9.31, 5.427, 5.745], [9.38, 2.933, 4.837], [9.555, 6.417, 0.093], [3.666, 1.891, 9.235], [10.669, 9.413, 1.523], [11.069, 10.545, 8.761], [1.552, 10.471, 2.286]], "P": [[9.09, 2.717, 3.318], [9.687, 5.099, 10.507], [3.95, 4.352, 1.687], [1.474, 4.015, 5.143], [7.463, 0.647, 2.204], [5.923, 7.564, 10.228], [10.912, 7.297, 9.07], [1.45, 7.203, 0.063]], "Si": [[3.668, 5.736, 10.427], [9.066, 3.861, 6.16], [10.38, 9.612, 5.395], [11.299, 2.524, 7.705], [8.113, 11.032, 7.1], [6.615, 2.281, 6.744], [7.083, 7.276, 3.173], [4.123, 3.524, 5.844], [2.895, 3.221, 8.688], [9.434, 10.123, 0.786], [5.477, 9.813, 3.094], [4.958, 1.052, 8.77], [3.442, 10.261, 7.629], [4.542, 8.488, 5.579], [0.542, 10.971, 7.421], [4.36, 10.053, 10.353], [10.022, 0.321, 9.393], [2.72, 9.741, 1.476], [0.304, 9.515, 2.875], [8.361, 7.346, 0.564], [6.878, 8.281, 7.436], [8.872, 6.967, 5.718], [4.496, 5.89, 4.101]]}}, "structure_relaxed_by_dft": {"cubic_cell_side_angstrom": 11.321, "positions_angstrom": {"Ca": [[0.543, 3.792, 1.682], [7.318, 3.686, 0.722], [1.29, 7.462, 5.702]], "O": [[10.264, 2.226, 2.556], [6.171, 11.263, 2.754], [9.923, 3.403, 7.413], [5.266, 9.634, 4.687], [2.101, 11.069, 7.795], [0.353, 7.841, 10.479], [4.128, 5.572, 0.646], [5.288, 2.398, 5.817], [8.071, 7.298, 7.07], [5.897, 6.257, 3.349], [5.538, 7.823, 6.661], [8.179, 6.855, 2.079], [2.56, 6.901, 10.319], [7.847, 7.462, 4.57], [10.59, 1.788, 9.157], [2.828, 3.13, 4.964], [9.761, 11.194, 10.957], [7.453, 0.963, 6.34], [3.757, 9.428, 8.996], [0.912, 8.284, 3.621], [8.489, 10.84, 1.94], [9.663, 8.053, 9.042], [0.43, 9.818, 6.282], [3.671, 3.709, 7.383], [6.512, 8.694, 2.613], [5.322, 11.313, 9.99], [3.58, 5.207, 2.987], [3.27, 10.481, 0.118], [10.595, 10.258, 3.941], [4.052, 9.602, 2.375], [1.958, 5.386, 5.599], [3.893, 7.318, 4.676], [6.664, 8.115, 9.057], [8.319, 4.701, 10.097], [6.149, 2.038, 8.312], [5.304, 3.742, 1.777], [10.156, 7.983, 5.52], [7.496, 3.62, 6.554], [8.008, 1.444, 3.431], [7.198, 1.47, 1.016], [4.813, 4.904, 5.326], [8.616, 0.096, 8.573], [9.212, 10.406, 6.12], [2.095, 8.334, 0.919], [1.065, 6.042, 0.858], [3.333, 9.198, 6.402], [0.052, 1.065, 6.882], [8.495, 8.903, 0.258], [8.321, 3.852, 2.715], [4.974, 6.479, 9.731], [1.33, 2.982, 8.59], [10.657, 5.72, 9.376], [6.887, 6.916, 11.22], [10.429, 4.066, 11.287], [2.781, 3.525, 1.331], [5.218, 8.732, 10.963], [0.692, 3.325, 6.248], [0.754, 4.046, 3.846], [4.604, 0.068, 7.498], [3.235, 4.396, 9.764], [0.608, 7.334, 7.976], [7.012, 9.844, 7.239], [9.297, 5.435, 5.724], [9.361, 2.943, 4.83], [9.552, 6.41, 0.078], [3.668, 1.881, 9.248], [10.668, 9.42, 1.532], [11.075, 10.555, 8.778], [1.544, 10.488, 2.276]], "P": [[9.087, 2.71, 3.314], [9.705, 5.097, 10.504], [3.949, 4.359, 1.697], [1.471, 4.019, 5.15], [7.466, 0.64, 2.207], [5.926, 7.564, 10.238], [10.925, 7.312, 9.073], [1.447, 7.214, 0.065]], "Si": [[3.663, 5.735, 10.441], [9.06, 3.871, 6.154], [10.393, 9.62, 5.402], [11.305, 2.523, 7.705], [8.111, 11.027, 7.101], [6.614, 2.279, 6.745], [7.098, 7.292, 3.176], [4.127, 3.53, 5.853], [2.894, 3.212, 8.703], [9.434, 10.127, 0.786], [5.473, 9.821, 3.091], [4.963, 1.046, 8.773], [3.446, 10.265, 7.629], [4.546, 8.494, 5.58], [0.546, 10.97, 7.437], [4.371, 10.056, 10.354], [10.016, 0.32, 9.402], [2.718, 9.757, 1.468], [0.306, 9.533, 2.878], [8.368, 7.345, 0.564], [6.878, 8.275, 7.44], [8.88, 6.984, 5.715], [4.518, 5.9, 4.112]]}}, "run_times": ["melt and quench on the learned potential PET-MAD-S 1.6 (with VASP's single points, to correct its pressure), 6 runs (96 to 103 atoms): 6,326 to 9,126 s each on 4 vCPUs (AMD EPYC).", "r²SCAN+rVV10 relaxation in VASP, 6 runs (96 to 103 atoms): 228 to 824 s each on 16 vCPUs (AMD EPYC, Intel Xeon).", "r²SCAN response to a field in VASP, 4 runs (96 to 103 atoms): 1,224 to 2,839 s each on 16 vCPUs (AMD EPYC).", "r²SCAN response to a field in VASP (again, by damped steps, as the Born charges had missed their sum rule), 4 runs (96 to 103 atoms): 1,812 to 2,414 s each on 16 vCPUs (AMD EPYC).", "r²SCAN+rVV10 force constants in VASP, 4 runs (96 to 103 atoms): 394 to 751 s each on 16 vCPUs (AMD EPYC).", "r²SCAN+rVV10 elastic constants in VASP, 5 runs (96 to 103 atoms): 846 to 1,414 s each on 16 vCPUs (AMD EPYC).", "HSE06 levels in VASP, 4 runs (96 to 103 atoms): 159 to 360 s each on 16 vCPUs (AMD EPYC, Intel Xeon).", "r²SCAN optical spectrum in VASP, 4 runs (96 to 103 atoms): 516 to 1,106 s each on 16 vCPUs (AMD EPYC).", "r²SCAN+rVV10 elastic constants in VASP, with no result: 1,118 s on 16 vCPUs (AMD EPYC)."]}